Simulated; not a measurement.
{"reaction": "SiMe3(nBu) → SiMe3 + nBu", "what": "Loss of nBu from butyltrimethylsilane as a radical, in the gas", "ligands": {"Me": "methyl", "nBu": "butyl"}, "about": "Each species is calculated as one uncharged molecule in vacuum, in its lowest form found, whatever its form in a real solid, liquid or vapour. Molecules are chosen to fill series, and some have never been made.", "series": ["Loss of nBu from MMe3(nBu) as a radical, in the gas", "Loss of X from SiMe3X as a radical, in the gas", "Loss of nBu from Si(nBu)Z3 as a radical, in the gas"], "method": {"program": "The DFT code, in Gaussian basis sets, with all electrons and scalar relativity (X2C).", "structures": "Shapes, conformers and spins were searched with the learned potential OrbMol-v2. The lowest few of each spin were then relaxed in PBE0-D3(BJ), which also gave the harmonic vibrations. That used x2c-TZVPPall on C and H, and the energies' basis on other atoms.", "energies": "Single points on those structures, each with a search for lower electronic states, in x2c-TZVPPall (quadruple zeta from K on) with added diffuse functions, and with no counterpoise correction. Open shells are unrestricted, and so is a singlet where that lowers it. Each species has the spin that is lowest in ωB97M-V, which is the main method. ωB97M(2) is a double hybrid.", "CCSD(T)": "On restricted Hartree–Fock orbitals, in x2c-TZVPPall, plus MP2's change on going to x2c-QZVPPall with added diffuse functions. Hf to Hg instead have cc-pwCVTZ-PP and cc-pwCVQZ-PP, with core potentials. The valence is correlated, with any shells just under it, and the rest is frozen. It isn't extrapolated to a complete basis.", "thermal_terms": "An ideal gas at 1 bar, of rigid rotors with PBE0-D3(BJ)'s unscaled harmonic vibrations. The entropy of modes under about 100 cm⁻¹ is damped by Grimme's formula. Only one conformer counts, so entropies and free energies of floppy molecules are rough. All the methods share these terms, and the spin–orbit shift.", "charges_and_bond_orders": "Intrinsic charges and spin populations come from the DFT code's own form of intrinsic atomic orbitals, and bond orders are Wiberg–Mayer indices in similar orbitals.", "spin_orbit_coupling": "Only degenerate radicals' first-order lowering is counted, from their PBE0 orbitals, or for a free atom from the DFT code's built-in PBE atom."}, "check_against_measurements": "On 36 measured main-group bond enthalpies (nearly all to H, halogens or alkyls, and none of them to Ga or In), ωB97M-V is off by a mean of 10 kJ/mol (3.1%), and passes the marks that were set beforehand. Its changes between like molecules are 18% off, and 40 of the 40 clear ones have the right sign. The other methods' mean errors are PBE0-D3(BJ) 4.7% on 39, r²SCAN-D4 5.4% on 39, ωB97M(2) 3.3%, CCSD(T) 3.3% on 38. Cases that the two ωB97M functionals were probably fitted to don't count for those.", "check_of_the_search": "Of 139 random reactions that were searched again, with 2.5 times the effort and other random starts, 0 of 263 species and 2 of 32 saddles came out over 4 kJ/mol lower. The largest fall in a barrier was 41 kJ/mol (13%). The reaction enthalpies moved by a mean of 0.1 kJ/mol (0.04%). That leaves out 1 whose repeat hadn't ended.", "products_less_reactants": {"enthalpy_at_298_K_kJ_per_mol": {"ωB97M-V": 379.3, "PBE0-D3(BJ)": 354.1, "r²SCAN-D4": 337.6, "ωB97M(2)": 378.7, "CCSD(T)": 371.9}, "agreement": "The 5 values agree on its sign. They span 42 kJ/mol, or 11% of ωB97M-V's.", "its_parts_kJ_per_mol": {"ωB97M-V electronic energy": 393.9, "spin–orbit shift": 0.0, "PBE0-D3(BJ) zero-point energy": -17.7, "heating to 298 K": 3.1}, "PBE0-D3(BJ)_entropy_at_298_K_J_per_mol_K": 194, "ωB97M-V_Gibbs_energy_at_1_bar_kJ_per_mol": {"298 K": 321, "500 K": 280, "700 K": 239}, "D3(BJ)_dispersion's_part_of_PBE0's_value_kJ_per_mol": 13.7}, "the_broken_bond_in_PBE0-D3(BJ)": {"ligand": "nBu", "distances_Å": {"Si–C": 1.882}, "bond_order": 0.87, "relaxed_force_constant_N_per_m": 276, "ligand's_intrinsic_charge_e": -0.29, "ligand's_Bader_charge_e": -0.7, "electronic_energy_to_part_the_unrelaxed_fragments_kJ_per_mol": 406, "their_relaxation_afterwards_kJ_per_mol": {"the rest": -1, "the ligand": -38}}, "ceilings_on_the_rate": {"method": "A rough ceiling, as no path was searched: the equilibrium constant, times the rate at which the two products would rejoin if every collision of hard spheres 5 Å across did so, and at most kT/h. A barrier to rejoining, a change of spin or the need to line up makes the real rate lower, perhaps by powers of ten. It's the forward rate alone, in the high-pressure limit, so a small molecule at a reactor's pressure can be far slower, and a surface far faster. The rates aren't checked against measurements, and an error of 10 kJ/mol changes one 8-fold at 300 °C. The methods share their entropies, whose error can be tenfold too, and isn't in the spread.", "200 °C": {"log10_of_the_rate_per_s": {"ωB97M-V": -21.7, "PBE0-D3(BJ)": -18.9, "r²SCAN-D4": -17.1, "ωB97M(2)": -21.7, "CCSD(T)": -20.9}, "spread_across_methods_in_powers_of_ten": 4.6, "in_ωB97M-V": {"set_by": "the products' parting", "ΔH_kJ_per_mol": 379, "log10_of_the_prefactor_of_exp(−ΔH/RT)_per_s": 20.1}}, "300 °C": {"log10_of_the_rate_per_s": {"ωB97M-V": -14.4, "PBE0-D3(BJ)": -12.1, "r²SCAN-D4": -10.6, "ωB97M(2)": -14.3, "CCSD(T)": -13.7}, "spread_across_methods_in_powers_of_ten": 3.8, "in_ωB97M-V": {"set_by": "the products' parting", "ΔH_kJ_per_mol": 378, "log10_of_the_prefactor_of_exp(−ΔH/RT)_per_s": 20.1}}, "400 °C": {"log10_of_the_rate_per_s": {"ωB97M-V": -9.2, "PBE0-D3(BJ)": -7.3, "r²SCAN-D4": -6.0, "ωB97M(2)": -9.2, "CCSD(T)": -8.7}, "spread_across_methods_in_powers_of_ten": 3.2, "in_ωB97M-V": {"set_by": "the products' parting", "ΔH_kJ_per_mol": 378, "log10_of_the_prefactor_of_exp(−ΔH/RT)_per_s": 20.1}}}, "species": [{"species": "SiMe3(nBu)", "name": "butyltrimethylsilane", "formula": "C7H18Si", "spin": "singlet", "starts_relaxed": {"by the learned potential": 32, "by DFT, until clearly higher": 3}, "in_PBE0-D3(BJ)": {"bonds_to_the_centre": [{"ligand": "Me", "count": 3, "distances_Å": {"Si–C": 1.876}, "bond_order": 0.89, "relaxed_force_constant_N_per_m": 281, "ligand's_intrinsic_charge_e": -0.3}, {"ligand": "nBu", "count": 1, "distances_Å": {"Si–C": 1.882}, "bond_order": 0.87, "relaxed_force_constant_N_per_m": 276, "ligand's_intrinsic_charge_e": -0.29}], "angles_degrees": {"C–Si–C": [109, 110]}, "centre's_charge_e": {"intrinsic": 1.19, "Bader": 2.84}, "dipole_moment_D": 0.08, "highest_filled_level_eV": -7.74, "orbital_gap_eV": 7.5, "zero_point_energy_kJ_per_mol": 611.7, "entropy_at_298_K_J_per_mol_K": 461, "strongest_harmonic_infrared_bands_[cm⁻¹,km/mol]": [[850, 115], [877, 146], [1271, 88], [3036, 92], [3113, 88]], "atoms_Å": "Si 0.000 0.000 0.000; C 0.033 0.139 1.871; H 0.904 -0.375 2.285; H 0.081 1.183 2.188; H -0.858 -0.306 2.319; C 1.570 0.741 -0.710; H 1.665 1.795 -0.440; H 2.455 0.220 -0.336; H 1.580 0.673 -1.800; C -0.113 -1.809 -0.486; H 0.753 -2.366 -0.120; H -0.149 -1.924 -1.572; H -1.008 -2.278 -0.070; C -5.358 0.730 -0.255; C -4.014 1.226 -0.759; C -2.840 0.448 -0.185; C -1.483 0.936 -0.681; H -5.424 0.809 0.833; H -5.512 -0.320 -0.517; H -6.185 1.302 -0.680; H -3.894 2.286 -0.512; H -3.982 1.165 -1.852; H -2.966 -0.613 -0.431; H -2.878 0.507 0.908; H -1.449 0.881 -1.776; H -1.360 1.998 -0.436"}}, {"species": "SiMe3", "name": "trimethylsilicon", "formula": "C3H9Si", "spin": "doublet", "⟨S²⟩_in_ωB97M-V": 0.751, "starts_relaxed": {"by the learned potential": 16, "by DFT, until clearly higher": 1}, "in_PBE0-D3(BJ)": {"bonds_to_the_centre": [{"ligand": "Me", "count": 3, "distances_Å": {"Si–C": 1.879}, "bond_order": 0.93, "relaxed_force_constant_N_per_m": 273, "ligand's_intrinsic_charge_e": -0.28}], "angles_degrees": {"C–Si–C": [110]}, "centre's_charge_e": {"intrinsic": 0.85, "Bader": 2.1}, "centre's_intrinsic_spin_population": 0.89, "dipole_moment_D": 0.73, "highest_filled_level_eV": -5.2, "orbital_gap_eV": 3.71, "zero_point_energy_kJ_per_mol": 287.4, "entropy_at_298_K_J_per_mol_K": 337, "strongest_harmonic_infrared_bands_[cm⁻¹,km/mol]": [[725, 30], [860, 192], [1261, 46], [3029, 30], [3112, 22]], "atoms_Å": "Si 0.000 0.000 0.000; C 0.054 0.152 1.872; H -0.564 -0.611 2.349; H 1.072 0.048 2.250; H -0.323 1.133 2.182; C 1.090 1.308 -0.794; H 0.731 2.309 -0.529; H 1.080 1.225 -1.882; H 2.124 1.222 -0.457; C -1.767 0.159 -0.618; H -2.412 -0.603 -0.177; H -2.173 1.140 -0.350; H -1.819 0.059 -1.704"}}, {"species": "nBu", "name": "butyl radical", "formula": "C4H9", "smiles": "[CH2]CCC", "spin": "doublet", "⟨S²⟩_in_ωB97M-V": 0.753}], "run_times": ["search over shapes, conformers and spins, with the learned potential OrbMol-v2, 3 runs (13 to 26 atoms): 18 to 74 s each on 4 vCPUs (AMD EPYC).", "PBE0-D3(BJ) relaxations and vibrations, in the DFT code (26 atoms): 146 s on 8 vCPUs (AMD EPYC).", "single points in four functionals, with PBE0's charges and bond orders, in the DFT code (26 atoms): 130 s on 8 vCPUs (AMD EPYC).", "PBE0-D3(BJ) relaxations and vibrations, in the DFT code, 2 runs (13 atoms): 25 to 30 s each on 4 vCPUs (AMD EPYC).", "single points in four functionals, with PBE0's charges and bond orders, in the DFT code, 2 runs (13 atoms): 35 to 47 s each on 4 vCPUs (AMD EPYC).", "CCSD(T) in a triple-zeta basis, and MP2 in a quadruple-zeta one, in the DFT code (26 atoms): 409 s on 32 vCPUs (AMD EPYC).", "CCSD(T) in a triple-zeta basis, and MP2 in a quadruple-zeta one, in the DFT code (13 atoms): 43 s on 16 vCPUs (AMD EPYC).", "CCSD(T) in a triple-zeta basis, and MP2 in a quadruple-zeta one, in the DFT code (13 atoms): 103 s on 8 vCPUs (AMD EPYC).", "PBE0-D3(BJ) single points of the two unrelaxed fragments, in the DFT code (13 atoms): 7 s on 8 vCPUs (AMD EPYC)."]}